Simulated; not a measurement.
{"what": "The least recoil energy that knocks Si off a surface, as in sputtering and in the ion step of plasma atomic layer etching", "surface": "α-quartz SiO₂(0001) with 9.7 geminal silanols per nm², then modified (OH replaced by Cl: 9 in the cell, or 6.3 per nm²)", "kick": "It's given to the Si atom, and not to the ligands that hang on it, along the outward normal.", "series": "Other records change the material, its ending, the modifier, its coverage, the kicked atoms or the angle.", "method": "Born–Oppenheimer molecular dynamics in plane-wave PAW DFT, with r²SCAN in VASP, a cutoff of 400 eV and no dipole correction. It has Γ alone, Gaussian smearing of 0.08 eV, whose free energy it follows, and the PAW files Cl, H, O and Si.", "search": "The kicked atoms are given one common velocity, and the rest start still, at 0 K. Velocity Verlet moves them on VASP's forces, with no thermostat and a time step that keeps each move under about 0.1 Å. As bonds stretch, the electrons are solved again from spin-polarised starts, and a lower state is taken. A trial near the threshold then goes back to about where that state became the lower. The energy that it still gains is added to the outward motion of the kicked atoms and their ligands. A trial ends once the leading atom has turned back, or has come clear, with whatever it carries, by 2.5 Å more than the covalent radii's sum and at least 4 Å, or by 0.8 Å less once it's over the whole slab and pulled by under 0.2 eV/Å. One that does neither in 1.6 ps or 700 steps, or that nears the slab's next image, counts as not leaving. One that is clear counts as leaving if it has energy to spare. That is its kinetic energy along the normal, less the binding that remains and the numerical drift of the total energy, of which a hot molecule, or one with atoms that weren't kicked, is charged only its rise's share. The binding comes from the slab and the fragment calculated apart, each neutral and as it stands. Kicks are tried until one that takes it off and one that doesn't lie within 6%. That assumes that a stronger kick never does less, which can fail where the atom runs into others or can take them with it.", "limits": "This is one site and one direction, and counts only the first flight. What leaves is taken to be neutral, and the electrons stay in their lowest state that was found. Their total spin is free to change, which a real flight may be too quick for, and would then cost more. There are no vibrations, which would spread the threshold, and no spin–orbit coupling, which would lower it for a heavy open-shell atom. It isn't the ion energy at which sputtering begins, since an ion passes on only part of its energy, and that has to be turned outwards.", "check_against_measurements": "Three thresholds in r²SCAN were checked against electron-beam damage. A threshold's largest part is the energy to free an atom, which was checked by 24 elements' cohesive energies, without zero-point or spin–orbit terms. In r²SCAN those are a mean of 0.36 eV (6%) off, and the differences between elements 0.51 eV (25%), of which 94% have the right sign. The three thresholds meet the marks that were set beforehand, and those differences miss theirs, of 20%. Neither check has a surface of this sort, so it's unchecked.", "slab": "Cl₉H₁₉O₇₅Si₃₅, over 144 Å². The slab was cut from the bulk crystal, with five planes of Si. Its lowest layers are held at the bulk's places, and their cut bonds are capped with OH. Its top was annealed with the learned potential PET-MAD-S 1.6, and r²SCAN+rVV10 then chose among several forms. The modified layer is the lowest, in r²SCAN+rVV10 in our DFT code, of those that learned potentials proposed after 8,520 trial structures. A plasma leaves a layer that is less ordered, and often thicker. Its lattice is r²SCAN+rVV10's, from our DFT code. Its free atoms were relaxed in r²SCAN in VASP, to a largest force of 0.03 eV/Å.", "threshold_in_r²SCAN": {"no_threshold": "The search was stopped unfinished, for want of computing time. A kick of 23.3 eV took the Si off, as SiCl. One of 17.3 eV didn't."}, "the_kicked_atoms": {"about": "In r²SCAN, before the kick. Bonds are judged by distance, up to 1.25 times the covalent radii's sum, but none is counted between a compound's cations, and only one for an H on a non-metal. Bader's charges scatter by about 0.1 e between like atoms.", "kicked_mass_Da": 28.1, "depth_of_the_Si_under_the_highest_atom_Å": 3.86, "bonds_to_the_rest_Å": {"Si–O": [1.61, 1.61], "Si–Cl": [2.01, 2.02]}, "in_the_way": "Going straight, a kicked Si would pass 1.51 Å from Cl 134. They're 2.01 Å apart at rest, and their covalent radii sum to 2.13. So it probably has to squeeze past, and the threshold may not be a measure of its bonds alone.", "Bader_charges_e": {"the_kicked_Si": 3.09, "mean_of_the_atoms_that_hold_it": {"Cl": -0.74, "O": -1.62}}, "the_slab's_gap_on_these_k_points_eV": 6.02}, "frozen_removal_energy": {"about": "The energy to take the kicked atoms far away with every atom frozen, theirs and the slab's, as single points on the r²SCAN structure. The slab and the free atoms are each neutral, and each the lowest that a few starting spins led to. The other methods start from r²SCAN's electronic states, and only rVV10 has long-range dispersion. Nothing relaxes, so it's more than a desorption energy.", "eV": {"r²SCAN": 18.56, "r²SCAN+rVV10": 18.7, "PBEsol": 18.6, "RPBE": 17.04, "HSE06": 18.66}, "the_methods": "agree that it costs energy", "spread_eV": 1.66, "spread_%_of_r²SCAN's": 9.0, "moments_in_r²SCAN_μB": {"free Si": 2, "the slab that is left": 4.0}}, "trials_in_r²SCAN": [{"kick_eV": 17.3, "outcome": "the Si turned back", "after_fs": 210, "steps_calculated": 146, "highest_rise_of_its_centre_with_any_ligands_still_near_it_Å": 1.71, "gained_by_changes_of_spin_state_eV": 0.01, "drift_of_the_total_energy_%_of_the_kick": 0.9}, {"kick_eV": 23.3, "outcome": "SiCl leaves", "after_fs": 124, "steps_calculated": 92, "highest_rise_of_its_centre_with_any_ligands_still_near_it_Å": 4.06, "kinetic_energy_along_the_normal_eV": 2.82, "binding_that_remains_eV": 0.81, "spare_eV": 1.97, "gained_by_changes_of_spin_state_eV": 0.04, "drift_of_the_total_energy_%_of_the_kick": 0.4}, {"kick_eV": 24.58, "outcome": "SiCl leaves", "after_fs": 131, "steps_calculated": 99, "highest_rise_of_its_centre_with_any_ligands_still_near_it_Å": 4.63, "kinetic_energy_along_the_normal_eV": 3.54, "binding_that_remains_eV": 1.5, "spare_eV": 1.99, "gained_by_changes_of_spin_state_eV": 0.05, "drift_of_the_total_energy_%_of_the_kick": 0.4}, {"kick_eV": 26.28, "outcome": "Si leaves", "after_fs": 95, "steps_calculated": 82, "highest_rise_of_its_centre_with_any_ligands_still_near_it_Å": 6.58, "kinetic_energy_along_the_normal_eV": 3.76, "binding_that_remains_eV": 0.6, "spare_eV": 3.06, "gained_by_changes_of_spin_state_eV": 0.09, "drift_of_the_total_energy_%_of_the_kick": 0.4}], "the_slowest_flight_that_left": {"about": "In r²SCAN, after the kick of 23.3 eV. The rise, the kinetic energy and the pull are along the normal, for the centre of mass of the kicked atoms with any ligands that hung on them, less any that have broken away. Their moment is that within the PAW spheres, which hold only part of it.", "columns": ["fs", "rise_Å", "kinetic_energy_eV", "the_cell's_potential_energy_eV", "pull_back_eV_per_Å", "moment_μB"], "rows": [[16.3, 0.52, 4.08, 9.98, 1.68, 0.51], [35.22, 1.04, 3.79, 15.22, 0.1, 0.22], [53.17, 1.52, 3.79, 17.35, -0.11, 0.45], [60.67, 2.16, 3.07, 17.56, 0.19, 0.13], [72.67, 2.53, 3.03, 17.28, 0.05, 0.24], [89.17, 3.03, 3.01, 15.75, 0.05, 0.23], [105.67, 3.53, 2.93, 16.03, 0.22, 0.07], [122.17, 4.01, 2.83, 15.34, 0.13, 0.16]], "hardest_pull_eV_per_Å": 7.04, "at_a_rise_of_Å": 0.21, "as_SiCl_comes_clear": {"angle_from_the_normal_deg": 9, "kinetic_energy_of_its_sideways_motion_eV": 0.08, "kinetic_energy_of_its_rotation_and_vibration_eV": 2.87, "kinetic_energy_of_the_slab_eV": 2.04, "largest_move_of_an_atom_of_the_slab_Å": 2.87}}, "tests_of_the_method": {"The frozen removal energy in r²SCAN on a shifted 2×2 mesh": {"eV": 18.56, "difference_eV": 0.0, "difference_%": 0.0}}, "structure": {"about": "In Å, with atoms counted from 0.", "cell": [[12.878, 0.0, 0.0], [-6.439, 11.153, 0.0], [0.0, 0.0, 26.1]], "symbols": ["Si", "Si", "Si", "Si", "Si", "Si", "Si", "O", "O", "O", "O", "O", "O", "O", "O", "O", "O", "O", "O", "O", "O", "Si", "Si", "Si", "Si", "Si", "Si", "Si", "O", "O", "O", "O", "O", "O", "O", "O", "O", "O", "O", "O", "O", "O", "H", "H", "H", "H", "H", "H", "H", "H", "H", "H", "H", "H", "H", "H", "O", "O", "O", "O", "O", "O", "O", "O", "O", "O", "O", "O", "O", "O", "Si", "Si", "Si", "Si", "Si", "Si", "Si", "O", "O", "O", "O", "O", "O", "O", "O", "O", "O", "O", "O", "O", "O", "Si", "Si", "Si", "Si", "Si", "Si", "Si", "O", "O", "O", "O", "O", "O", "O", "O", "O", "O", "O", "O", "O", "O", "Si", "Si", "Si", "Si", "Si", "Si", "Si", "O", "O", "O", "O", "Cl", "Cl", "O", "Cl", "H", "Cl", "Cl", "H", "Cl", "H", "H", "Cl", "Cl", "Cl", "H"], "positions": [[-0.493, 2.562, 3.098], [-1.413, 7.342, 3.098], [4.106, 0.968, 3.098], [3.186, 5.748, 3.098], [2.267, 10.528, 3.098], [7.786, 4.155, 3.098], [6.866, 8.935, 3.098], [0.478, 3.7, 3.697], [-0.442, 8.48, 3.697], [5.077, 2.107, 3.697], [4.157, 6.887, 3.697], [9.677, 0.514, 3.697], [8.757, 5.293, 3.697], [-5.042, 10.073, 3.697], [-2.709, 11.097, 4.291], [2.81, 4.724, 4.291], [1.891, 9.504, 4.291], [7.41, 3.131, 4.291], [6.49, 7.911, 4.291], [-0.869, 1.538, 4.291], [-1.789, 6.317, 4.291], [-3.974, 10.299, 4.89], [1.545, 3.926, 4.89], [0.625, 8.706, 4.89], [6.144, 2.333, 4.89], [5.224, 7.113, 4.89], [10.744, 0.739, 4.89], [-3.054, 5.519, 4.89], [0.299, 1.628, 2.0], [-0.621, 6.408, 2.0], [4.898, 0.035, 2.0], [3.978, 4.815, 2.0], [3.058, 9.595, 2.0], [8.578, 3.222, 2.0], [7.658, 8.001, 2.0], [-1.658, 3.46, 2.441], [-2.578, 8.24, 2.441], [2.942, 1.867, 2.441], [2.022, 6.647, 2.441], [7.541, 0.274, 2.441], [6.621, 5.054, 2.441], [5.701, 9.833, 2.441], [0.004, 0.703, 2.009], [-0.916, 5.483, 2.009], [-1.836, 10.263, 2.009], [3.683, 3.89, 2.009], [2.764, 8.669, 2.009], [8.283, 2.296, 2.009], [7.363, 7.076, 2.009], [10.314, 3.192, 2.192], [-3.484, 7.972, 2.192], [2.035, 1.599, 2.192], [1.115, 6.379, 2.192], [6.634, 0.006, 2.192], [5.714, 4.786, 2.192], [4.794, 9.565, 2.192], [2.006, 2.519, 5.512], [1.115, 7.309, 5.513], [6.585, 0.903, 5.471], [5.774, 5.734, 5.56], [4.808, 10.486, 5.505], [10.315, 4.109, 5.499], [-3.521, 8.879, 5.482], [-4.677, 11.145, 6.086], [0.84, 4.804, 6.084], [-0.088, 9.544, 6.085], [5.486, 3.171, 6.093], [4.519, 7.942, 6.069], [10.077, 1.577, 6.097], [9.155, 6.354, 6.104], [1.707, 1.479, 6.712], [0.833, 6.292, 6.741], [-0.113, 11.037, 6.691], [5.479, 4.649, 6.734], [4.509, 9.422, 6.682], [10.03, 3.07, 6.703], [-3.785, 7.851, 6.699], [0.282, 1.76, 7.412], [-0.528, 6.685, 7.516], [4.923, 0.139, 7.454], [4.001, 4.893, 7.31], [3.052, 9.637, 7.318], [8.576, 3.285, 7.349], [7.643, 8.053, 7.379], [2.829, 1.671, 7.851], [1.992, 6.443, 7.85], [7.539, 0.108, 7.734], [6.529, 4.704, 7.973], [5.59, 9.575, 7.867], [-1.752, 3.289, 7.87], [-2.66, 8.136, 7.809], [-0.462, 2.625, 8.565], [-1.409, 7.512, 8.607], [4.071, 0.961, 8.567], [3.276, 5.72, 8.479], [2.331, 10.511, 8.447], [7.795, 3.917, 8.613], [6.87, 8.87, 8.54], [0.5, 3.762, 9.177], [-0.614, 8.747, 9.303], [4.982, 2.091, 9.274], [4.262, 6.833, 9.093], [9.783, 0.444, 9.089], [8.73, 4.984, 9.388], [-5.081, 10.037, 9.158], [3.57, 0.012, 9.775], [2.86, 4.702, 9.661], [1.812, 9.559, 9.656], [7.429, 2.699, 9.635], [6.488, 7.895, 9.774], [-0.884, 1.639, 9.782], [-1.945, 6.436, 9.682], [-3.96, 10.13, 10.317], [1.482, 4.26, 10.357], [0.3, 9.696, 10.243], [6.248, 1.758, 10.231], [5.205, 7.108, 10.374], [10.828, 0.673, 10.287], [-2.913, 5.362, 10.361], [4.414, 7.949, 11.512], [6.443, 0.144, 10.19], [-2.002, 4.101, 10.769], [11.444, -0.74, 10.786], [5.934, 2.208, 12.171], [0.191, 9.129, 12.168], [-3.194, 8.761, 10.639], [5.771, 5.407, 11.287], [11.37, -2.723, 13.214], [0.74, 5.853, 11.348], [11.757, -1.996, 14.221], [4.271, 8.888, 11.275], [-3.707, 6.117, 12.102], [-3.509, 8.127, 11.302], [12.254, -0.712, 11.327], [1.882, 2.801, 11.681], [-4.887, 10.71, 12.048], [9.824, 1.44, 11.902], [-2.358, 3.425, 11.363]], "held_atoms": [0, 1, 2, 3, 4, 5, 6, 7, 8, 9, 10, 11, 12, 13, 14, 15, 16, 17, 18, 19, 20, 21, 22, 23, 24, 25, 26, 27, 28, 29, 30, 31, 32, 33, 34, 35, 36, 37, 38, 39, 40, 41, 42, 43, 44, 45, 46, 47, 48, 49, 50, 51, 52, 53, 54, 55], "kicked_atoms": [113], "direction_of_the_kick": [0, 0, 1], "moves_of_over_0.2_Å_by_the_end_of_the_trial_at_23.3_eV": {"O 59": [-0.18, -0.01, 0.1], "O 80": [-0.03, -0.18, 0.3], "Si 94": [-0.18, -0.19, 0.25], "O 98": [0.18, 0.15, -0.26], "O 101": [-0.18, -0.14, 0.2], "O 106": [-0.17, -0.01, 0.42], "Si 113": [-0.06, 2.78, 5.58], "Cl 124": [-0.07, 0.56, 0.11], "O 125": [0.19, -0.04, -0.1], "H 127": [0.21, 0.04, -0.07], "Cl 128": [0.13, -0.26, 2.85], "H 132": [0.24, -0.11, -0.15], "Cl 134": [0.89, -1.35, 2.37], "Cl 135": [-0.19, -0.63, -0.03]}}, "run_times": ["r²SCAN relaxation in VASP (138 atoms): 1,011 s on 32 vCPUs (AMD EPYC).", "single point in VASP (r²SCAN), 7 runs (136 to 138 atoms): 102 to 2,783 s each on 32 vCPUs (AMD EPYC, Intel Xeon).", "single points of a free atom or molecule in VASP, in several spin states (r²SCAN), 3 runs (1 to 2 atoms): 33 to 54 s each on 16 vCPUs (AMD EPYC, Intel Xeon).", "a leg of a r²SCAN trajectory in VASP, 26 runs (138 atoms): 3,386 to 6,857 s each on 32 vCPUs (AMD EPYC, Intel Xeon).", "single points in VASP (r²SCAN, r²SCAN+rVV10, PBEsol, RPBE), 2 runs (137 to 138 atoms): 174 to 865 s each on 32 vCPUs (AMD EPYC, Intel Xeon).", "single points of a free atom or molecule in VASP, in several spin states (r²SCAN, r²SCAN+rVV10, PBEsol, RPBE) (1 atoms): 51 s on 16 vCPUs (AMD EPYC).", "r²SCAN single point in VASP, with Bader's charges by critic2 (138 atoms): 199 s on 32 vCPUs (AMD EPYC).", "single points in VASP (r²SCAN, HSE06), 2 runs (137 to 138 atoms): 1,043 to 1,719 s each on 32 vCPUs (AMD EPYC, Intel Xeon).", "single points of a free atom or molecule in VASP, in several spin states (r²SCAN, HSE06) (1 atoms): 46 s on 16 vCPUs (AMD EPYC)."]}